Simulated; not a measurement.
{"formula": "LiAlVF6", "space_group": "P-31c", "property": "magnetocrystalline anisotropy and orbital moments", "method": {"name": "r²SCAN with spin–orbit coupling, in the projected form, by second variation", "program": "dft", "known_error": "On insulators with first-row d³ or high-spin d⁵ ions in our tests, it missed the measured anisotropy by up to 0.35 meV per magnetic atom. On eight of those in the DFT code, second variation missed by up to 0.13 meV, which was half of that crystal's measured value, and gave the wrong sign for one with a tiny anisotropy. r²SCAN has no unique form for spins that can tilt. On 60 random magnets with small cells, in the DFT code but with older PAW data and coarser k-meshes, the spin–orbit part in its multicollinear form, which we trust less, differed from the projected form's by a median of 21%, and had the other sign for 6. In the projected form, second variation came within 10% of self-consistent runs for 56 of the 58 of those that had both."}, "notes": ["These values belong to the calculated collinear order, which may well not be the real one, and another order would have others.", "Spin–orbit coupling is added to the collinear state by second variation. In r²SCAN the spin moments within atomic spheres are V ±2.27 μB. This calculation leaves out the U, so its moments and gap differ from the ground state's. Without spin–orbit coupling, and on a rough k-mesh, the gap is about 3.3 eV.", "The anisotropy is for 0 K, and includes the dipolar energy. We haven't tested the orbital moments against measurements.", "The remaining notes are on the crystal's structure and ground state.", "In our tests on five chlorides and bromides, the gap in r²SCAN with a U was up to 1.5 eV too narrow. We have tested no fluoride, whose gap may be several eV too narrow.", "r²SCAN+U can choose the wrong magnetic order, or give one to a crystal that really has none."], "caution": "Some of these results are doubtful; see the notes after them.", "structure": {"cell": {"a": 5.098, "c": 8.643}, "sites": [["Li", "2b", 0, 0, 0], ["Al", "2c", "1/3", "2/3", 0.25], ["V", "2d", "2/3", "1/3", 0.25], ["F", "12i", 0.0398, 0.3679, 0.1335]], "relaxed_in": "r²SCAN+U (U = 1 eV on V)", "starting_structure": "a calculated one from the Alexandria database"}, "values": {"anisotropy_constant_MJ_per_m3": 0.032, "anisotropy_energy_meV_per_magnetic_atom": 0.019, "easy_axis": "c", "direction_is_clear_of_the_known_error": false, "orbital_moments_μB": {"spins along c": {"V": -0.027}, "spins along [1 −1 0]": {"V": -0.024}}}, "ground_state": {"method": "r²SCAN+U", "program": "dft", "energy_above_hull_meV_per_atom": 61, "magnetic_order": "antiferromagnetic", "kind_of_order_is_decided_in_this_method": false}, "notes_on_the_results": {"notes": ["In the calculated order, spins are parallel out to 5.10 Å, and opposed in all of the V–V pairs at 5.23 Å and in all at 7.30 Å. The real crystal's pattern can be another.", "The easy axis comes out as c. Spins at right angles to it, along [1 −1 0], cost 0.0192 meV per magnetic atom more, so K = 0.0317 MJ/m³. K is less than semilocal functionals usually miss by in an insulator, so which direction is easier isn't settled.", "In meV per magnetic atom, the energy along [1 −1 0] less that along c is made of +0.049 from spin–orbit coupling in second variation and −0.030 from the dipolar fields between the atoms (without a sample's shape). Half the change in each element's spin–orbit energy is Li +0.000, Al +0.000, V +0.048, F +0.002. That splits what two elements cause together equally between them, and would add up to the first part if second order were exact.", "Orbital moments are means over a site's atoms, projected on orthogonalised (Löwdin) atomic orbitals, in second variation, and positive where parallel to the atom's spin.", "The dipolar part is summed over the spin density of the run without spin–orbit coupling. It leaves out each atom's field on itself, taking an atom to be all the points that lie nearest to it. With touching spheres as the atoms, it would be −0.021 meV per magnetic atom, in place of −0.030.", "In its projected form, r²SCAN sees the spin density only along the direction that is being tested, so a tilt of the spins away from that direction has no exchange field.", "The finest k-mesh has 384 points, with a smearing of 0.05 eV. The directions are compared by their free energies at that smearing. The PAW data and the cutoff, of 627 eV, are the defaults of the DFT code.", "The remaining notes are on the crystal's structure and ground state.", "The crystal lies 61 meV per atom above another structure of this formula, one built by analogy with a form of LiMnAlF₆, in space group P-31c too but with its atoms arranged differently.", "The magnetic order is undecided, since the lowest states are too close to rank with confidence.", "The gap depends on the order: in r²SCAN+U and on the same k-points, another state, with a net moment of 3.0 μB per formula unit, has a gap that is 0.15 eV narrower."]}, "run_times": {"this_property": ["r²SCAN single point (18 atoms, 48 k-points, spin-polarised): 20 s on 4 vCPUs (Intel Xeon).", "NumPy and SciPy, dipolar sum over the spin density: 20 s on 4 vCPUs (Intel Xeon).", "r²SCAN single point with force-theorem magnetic anisotropy, continued from the converged state (18 atoms, 48 k-points, 384-point k-mesh for the non-self-consistent bands, spin-polarised): 2.3 min on 4 vCPUs (Intel Xeon).", "Together these used 12 vCPU-minutes."]}}